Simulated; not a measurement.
{"formula": "CrCl3", "space_group": "C2/m", "property": "relaxed structure and ground state", "method": {"name": "rVV10", "program": "VASP 6.6.1", "in_general": "The crystal is relaxed with density functional theory in VASP, a plane-wave PAW code, using rVV10, a nonlocal van der Waals functional, with spin. DFT starts from a learned potential's guess (PET-MAD or PET-OMat) where that lies near the starting structure, and from the starting structure too where the guess goes far. A few collinear magnetic orders are tried wherever a moment survives, and the relaxation keeps the starting symmetry unless such an order lowers it. All this is at 0 K, for perfectly ordered crystals, without zero-point energy, spin–orbit coupling or a Hubbard U. VASP gives the energies, forces and stresses, and our own optimiser moves the atoms and the cell, with the stress corrected for the finite cutoff.", "caveats": ["This functional's exchange is a GGA's, which makes a magnetic insulator's gap far too narrow, or closes it. In our test rev-vdW-DF2 gave NiCl₂ 1.0 eV, where HSE06 gave 4.2.", "An early structure has it in P3₂12. This is the accepted one at room temperature, in C2/m."]}, "notes": ["This functional's exchange is a GGA's, which makes a magnetic insulator's gap far too narrow, or closes it. In our test rev-vdW-DF2 gave NiCl₂ 1.0 eV, where HSE06 gave 4.2."], "caution": "Some of these results are doubtful; see the notes after them.", "values": {"volume_Å3_per_atom": 22.25, "density_g_per_cm3": 2.95, "formation_energy_eV_per_atom": -1.341, "band_gap_eV": 1.88, "least_direct_gap_eV": 1.92, "magnetic_order": "antiferromagnetic", "net_spin_moment_μB_per_formula_unit": 0.0, "largest_atomic_spin_moment_μB": 2.58}, "structure": {"cell": {"a": 5.983, "b": 10.352, "c": 6.066, "beta": 108.65}, "sites": [["Cr", "4g", 0, 0.1664, 0], ["Cl", "4i", 0.2242, 0, 0.2377], ["Cl", "8j", 0.2513, 0.3246, 0.2344]], "relaxed_in": "rVV10", "starting_structure": "a calculated one from the Materials Project", "before_relaxation": {"space_group": "C2/m", "cell": {"a": 6, "b": 10.383, "c": 6.29, "beta": 107.49}, "sites": [["Cr", "4g", 0, 0.1667, 0], ["Cl", "4i", 0.2135, 0, 0.2234], ["Cl", "8j", 0.2481, 0.3222, 0.2224]]}}, "notes_on_the_results": {"notes": ["Relaxed CrCl₃: space group C2/m, 8 atoms in the primitive cell, 22.25 Å³ per atom, 2.95 g/cm³", "Neighbours: Cr has 6 Cl at 2.37 Å [CrCl₆ octahedron, angles 86 to 93°]. Cl1 has 2 Cr at 2.37 Å (93° apart). Cl2 has 2 Cr at 2.37 Å (94° apart). The shortest Cr–Cr distance is 3.45 Å.", "The strongest bonds, judged by their lengths, form layers, and the shortest contact between those is Cl–Cl at 3.58 Å.", "Formation energy: −1.341 eV per atom, from antiferromagnetic bcc Cr (space group Im-3m) and Cl₂ molecules.", "Magnetism: antiferromagnetic, with no net moment. Spins are opposed in all of the Cr–Cr pairs at 3.45 Å. The spins form alternating (010) layers, 1.7 to 3.4 Å apart. The moments within atomic spheres, whose radii are about 0.4 of each atom's shortest bond and so grow with it, are Cr ±2.58 μB.", "This is the lowest state found from 17 collinear starts. On the structure relaxed from parallel spins, rougher runs with fewer k-points give the states these energies in meV per Cr, by the share of Cr–Cr pairs that are opposed: 1/3 at 3.47 Å, none at 6.05 Å and none at 6.08 Å, −0.7; 1/3 at 3.47 Å, half at 6.05 Å and half at 6.08 Å, −0.6; 1/3 at 3.47 Å, all at 6.05 Å and all at 6.08 Å, −0.6; all at 3.47 Å, all at 6.05 Å and none at 6.08 Å, −0.5; this order (all at 3.47 Å, none at 6.05 Å and all at 6.08 Å), −0.5; parallel, 0. With each relaxed and with the full k-points, this state lies 1.9 meV per Cr below parallel spins. The order that is lowest in the list has no final run to set against this one, so the pattern of the opposed spins is in doubt. The list leaves out further states, from −0.3 up.", "Band gap (rVV10): 1.88 eV, indirect, from the zone-boundary point k = (0, 1, 0) to the zone-boundary point k = (0.5, 0.5, 0). The least direct gap is 1.92 eV, at the zone-boundary point k = (0.5, 0.5, 0). Here k is in the reciprocal axes of the conventional cell."], "on_the_method": {"caveats": ["The order that is lowest in the list has no final run to set against this one, so the pattern of the opposed spins is in doubt."]}}, "run_times": {"this_calculation": ["VASP, rVV10 single point, 11 runs (8 atoms, light settings): from 22 s (3×3×3 k-mesh) to 76 s (36 k-points, spin-polarised) on 16 vCPUs, summing to 8.6 min.", "VASP, rVV10 single point, 14 runs (spin-polarised, light settings): from 39 s (16 atoms, 12 k-points) to 3.4 min (32 atoms, 12 k-points) on 32 vCPUs, summing to 22 min.", "The learned potential PET-OMat, finite-difference Hessian to precondition DFT's relaxation, 5 runs (8 atoms): 10 to 12 s each on 4 vCPUs (AMD EPYC), summing to 54 s.", "VASP, rVV10 relaxation, 5 runs (8 atoms, spin-polarised): from 2.7 min (3×3×3 k-mesh, 3 steps) to 8.7 min (3×3×3 k-mesh, 8 steps) on 16 vCPUs, summing to 27 min.", "VASP, rVV10 single point with band energies (8 atoms, 5×5×5 k-mesh, bands at 183 k-points, spin-polarised): 4.5 min on 16 vCPUs (AMD EPYC).", "Together these used 22 vCPU-hours."]}}